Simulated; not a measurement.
{"formula": "C15H15NO2", "space_group": "P-1", "property": "refractive index and optical absorption", "method": {"name": "r²SCAN+rVV10 by independent particles, moved to HSE06's gap, without excitons, local fields, phonons or spin–orbit coupling", "program": "dft", "known_error": "In our tests on three crystals of molecules or rare-gas atoms the refractive index was 6 to 9% too high, partly because their relaxed cells are denser than the measured ones."}, "notes": ["Local fields, which are strong in a molecule or a molecular ion, would lower the index most along its bonds, and can halve the birefringence, though they hardly changed a carbonate's.", "The onsets rest on HSE06's gap, which is too narrow in such crystals, and leave out excitons, which lower a real edge and so take back much of that error, or reverse it. In our two tests, that gap lay 0.3 and 0.4 eV above the measured edge of absorption.", "Coordinates of k are in the reciprocal axes of the conventional cell."], "caution": "The crystal's structure or ground state is in some doubt; see the notes after the results.", "structure": {"cell": {"a": 7.467, "b": 8.308, "c": 10.453, "alpha": 80.01, "beta": 75.6, "gamma": 63.94}, "sites": [["C", "2i", 0.1179, 0.1302, 0.1839], ["C", "2i", 0.185, 0.9317, 0.2134], ["C", "2i", 0.1913, 0.8251, 0.1218], ["C", "2i", 0.2103, 0.209, 0.5897], ["C", "2i", 0.211, 0.3192, 0.6811], ["C", "2i", 0.2409, 0.8475, 0.3348], ["C", "2i", 0.243, 0.5309, 0.05], ["C", "2i", 0.2458, 0.6411, 0.148], ["C", "2i", 0.2857, 0.2441, 0.7953], ["C", "2i", 0.2866, 0.0184, 0.6259], ["C", "2i", 0.2965, 0.5623, 0.2706], ["C", "2i", 0.2963, 0.6634, 0.3626], ["C", "2i", 0.2967, 0.8999, 0.541], ["C", "2i", 0.3555, 0.9471, 0.747], ["C", "2i", 0.3561, 0.058, 0.8294], ["H", "2i", 0.0256, 0.7938, 0.7514], ["H", "2i", 0.0574, 0.5389, 0.5851], ["H", "2i", 0.0964, 0.1688, 0.0819], ["H", "2i", 0.1043, 0.5077, 0.0777], ["H", "2i", 0.1502, 0.8888, 0.0273], ["H", "2i", 0.1863, 0.0922, 0.4073], ["H", "2i", 0.2284, 0.1753, 0.1984], ["H", "2i", 0.2482, 0.5973, 0.9502], ["H", "2i", 0.2891, 0.3321, 0.8592], ["H", "2i", 0.3285, 0.4216, 0.2971], ["H", "2i", 0.3322, 0.5987, 0.4578], ["H", "2i", 0.3558, 0.7569, 0.5705], ["H", "2i", 0.3719, 0.3992, 0.0465], ["H", "2i", 0.4071, 0.8037, 0.7725], ["H", "2i", 0.4109, 0.0036, 0.9212], ["O", "2i", 0.1415, 0.4985, 0.6532], ["O", "2i", 0.1466, 0.2788, 0.4814], ["N", "2i", 0.2375, 0.9541, 0.4263]], "relaxed_in": "r²SCAN+rVV10", "starting_structure": "a measured one from the Crystallography Open Database"}, "values": {"refractive_index_at_long_wavelengths": 1.97, "electronic_permittivity": 3.88, "refractive_index_at_589_nm": 2.22, "refractive_index_at_589_nm_by_polarisation": {"at 30° from a": 1.62, "at 53° from c": 2.13, "at 40° from b": 2.77}, "birefringence_at_long_wavelengths": 0.75, "birefringence_at_589_nm": 1.143, "abbe_number": null, "onset_of_direct_absorption_at_1_per_μm_eV": 2.43, "onset_above_band_gap_eV": 0.07, "onset_of_direct_absorption_at_10_per_μm_eV": 2.58, "direct_absorption_at_589_nm_per_μm": 0, "efficiency_of_an_ideal_solar_cell_0.5_μm_thick_by_direct_absorption_percent": 13.7}, "ground_state": {"method": "r²SCAN+rVV10", "program": "dft", "energy_above_hull_meV_per_atom": 159, "magnetic_order": "none"}, "notes_on_the_results": {"notes": ["Every transition is moved up by 0.65 eV, which makes the least direct gap 2.39 eV, as in HSE06. The band gap in HSE06 is 2.35 eV, and without phonons nothing is absorbed between the two.", "The transition across r²SCAN+rVV10's least direct gap, at the zone-boundary point k = (0, 0.5, 0.5), is forbidden or nearly so: its Kane energy 2|p|²/m is under 0.01 eV. The first transition at that point whose mean Kane energy is 1 eV or more lies 0.71 eV higher.", "Some polarisation reaches 1 per μm at 2.40 eV, and each has done so by 3.11 eV. But they don't all reach it at once until 4.14 eV.", "Up to 9 eV, the mean ε₂, smoothed by 0.1 eV, has 7 peaks, of which the lowest in energy and the most prominent are 3.7 at 2.7 eV, 4.9 at 3.1 eV, 3.3 at 3.7 eV and 3.6 at 5.9 eV.", "The mean index rises by 0.6259 from 656 to 486 nm, for an Abbe number of 2.0, which doesn't count, since the crystal absorbs at or near those wavelengths.", "Sunlight (AM1.5G) offers 8.1 mA/cm² above the band gap of 2.35 eV, of which a film 500 nm thick on a mirror, with no reflection at its front, absorbs 7.2. With only the radiative loss of a perfect absorber with that gap, a film's efficiency would be 13.7%.", "The remaining notes are on the crystal's structure and ground state.", "In our tests on crystals of molecules, so narrow a gap in r²SCAN+rVV10 was typically 25 to 40% narrower than HSE06's, which may itself be too narrow."]}, "run_times": {"this_property": ["HSE06 single point with band energies (66 atoms, 18 k-points, bands at 7 k-points): 84 s on 32 vCPUs (Intel Xeon).", "r²SCAN+rVV10 single point with independent-particle optics (66 atoms, 32 k-points, 16-point k-mesh for the optics, 238 bands, k·p interpolation between the k-points): 32 s on 16 vCPUs (AMD EPYC).", "r²SCAN+rVV10 single point with independent-particle optics (66 atoms, 32 k-points, 1 k-point for the optics, 83 empty bands): 25 s on 16 vCPUs (AMD EPYC).", "Together these used 60 vCPU-minutes."]}}